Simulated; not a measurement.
{"formula": "Li2PtGa", "space_group": "F-43m", "property": "optical response and colour of a metal", "method": {"name": "r²SCAN", "program": "dft", "known_error": "In our tests on 21 metals, its reflectance near 633 nm missed the measured one by 4 percentage points in the median, but by 19 to 28 in copper, TiN and AuAl₂, and in an earlier test by 38 in VN."}, "notes": ["The spectrum is that of independent particles, without local fields or spin–orbit coupling. The free electrons' damping isn't calculated, but taken as 0.1 eV. The transitions between bands are smeared by 0.1 eV, and their lifetimes, which would smooth peaks and dips, are left out.", "A reflectance is a flat surface's at normal incidence, and the colour is that of its mirror reflection in daylight. They and ε are means over polarisations. The film is free-standing and has that mean ε, and the sunlight is AM1.5G. The sphere is far smaller than the wavelength, and a value for a range is a mean over photon energy.", "The lowest plasmon is taken as the first energy at which ε₁ rises through zero with an ε₂ under 2, or under 5 if that zero is sharp. The strongest peak of energy loss can lie far higher. Over 8 eV ε₁ often grazes zero, so the plasmon can be many eV wide, and another zero could have counted. Its energy hasn't been tested against measurement."], "values": {"unscreened_plasma_energy_of_free_electrons_eV": 7.56, "lowest_plasmon_eV": 12.68, "interband_onset_eV": null, "reflectance_percent": {"450 nm": 62, "550 nm": 76, "633 nm": 85, "650 nm": 86}, "permittivity_at_633_nm": {"ε1": -15, "ε2": 5.7}, "interband_ε2": {"0.5 eV": 13, "0.75 eV": 19, "1 eV": 36, "1.25 eV": 28, "1.5 eV": 16, "2 eV": 5.1, "3 eV": 5.0, "5 eV": 3.9}, "plasmonic_quality_−ε1/ε2_at_633_nm": 2.7, "colour_CIELAB": {"L*": 90, "a*": -1, "b*": 13, "C*": 13}, "sunlight_absorbed_by_an_opaque_piece_percent": 21, "daylight_through_a_10_nm_film_percent": 45, "absorption_of_a_small_sphere_in_water_um2_per_um3": {"400 to 700 nm": 34, "700 to 1350 nm": 2.2}, "mean_interband_ε2_from_800_to_2500_nm": 24}, "structure": {"cell": {"a": 6.013}, "sites": [["Li", "4a", 0, 0, 0], ["Li", "4c", 0.25, 0.25, 0.25], ["Pt", "4b", 0.5, 0.5, 0.5], ["Ga", "4d", 0.75, 0.75, 0.75]], "relaxed_in": "r²SCAN", "starting_structure": "a measured one from the Crystallography Open Database"}, "ground_state": {"method": "r²SCAN", "program": "dft", "energy_above_hull_meV_per_atom": 0, "magnetic_order": "none"}, "notes_on_the_results": {"notes": ["The DFT code found the electrons' ground state again for the spectrum, with its own PAW datasets, at the structure that an earlier build had relaxed. The spectrum's ε₁ includes, at each photon energy, the part from the empty bands above those that are summed, and from the atoms' cores where their datasets allow that.", "The mean ε₁ first rises through zero at 4.60 eV, but with an ε₂ of 3.7 that is too damped to count as a plasmon. With such a loss a zero counts only if its width is under a fifth of its energy, and this one's width is 3.42 eV. The lowest zero that is sharp, or has little loss, is the plasmon at 12.68 eV.", "Up to 8 eV, the mean ε₂ of the transitions between bands has local peaks of 39 at 1.1 eV, 5.5 at 3.2 eV and 5.8 at 5.7 eV. It is already over 1 at 0.3 eV, the lowest energy that is looked at, so no onset is given. A clear window, in which it stays under 1 just above the plasmon, is looked for only where the plasmon lies under 5 eV.", "Between 0.5 and 5 eV, a small sphere of it in water absorbs with its most prominent peak at 4.16 eV, where its cross-section for each volume is 83 μm² per μm³ and ε is −1.3 + 4.1i. The sphere's plasmon needs ε₁ near −3.5 and a small ε₂.", "ε₁ only grazes zero at the plasmon of 12.68 eV, so a small change in ε₁ would remove that crossing. At energies just above the plasmon it stays under 0.03, and it turns negative again at 12.85 eV. Its widest positive stretch after that is from 14.50 eV to the spectrum's end, at 24.00 eV."]}, "run_times": {"this_property": ["r²SCAN single point with independent-particle optics (4 atoms, 10×10×10 k-mesh, 24 empty bands, k·p interpolation between the k-points): 9 s on 16 vCPUs (Intel Xeon)."]}}